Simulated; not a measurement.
{"step": "Ti(NH2)CpCl3* → TiCp(NH)Cl3* + H*", "abbreviations": {"Cp": "cyclopentadienyl, C5H5"}, "face": "TiN(100)", "about": "Part of a network of reactions for the thermal atomic layer deposition of TiN on itself. The slab was cut from the crystal at rev-vdW-DF2's lattice (a = 4.230 Å), and is 6.4 Å thick, with its lowest 50% of atoms held and N and Ti outermost. In rev-vdW-DF2 it had the lowest surface energy of 6 endings with the film's own formula, of 6 low-index faces that aren't polar, each in its smallest cell. In rev-vdW-DF2's tests of this slab with Cl, CO and an adatom, a finer k-mesh than the energies' moved an energy of adsorption by up to 0.03 eV (1.4%), a wider cell (where the site was the same) by 0.010 eV (0.5%), and more held layers by 0.12 eV (6.2%), where the percentages are of those energies' mean size. Its low work function can bring the program's warning of density in the vacuum, but 7.5 Å more vacuum moved the energies of NH₃, NH₂ and Br by under 0.001 eV (0.1% of their binding). Vibrations are taken on a rigid slab, so by the reduced mass the stretch of a bond to one of its N, other than H's, can be a quarter or more too low.", "method": "Plane-wave PAW DFT in our DFT code. rev-vdW-DF2 made the structures and vibrations, from starts that learned potentials proposed, and r²SCAN+rVV10, optB88-vdW and RPBE are single points on those structures. optB88-vdW is close kin to rev-vdW-DF2, so their agreement shows little, and RPBE has no dispersion, so it binds large fragments too weakly. A star marks what is adsorbed. Each fragment is alone in its cell on a clean face, where a film that grows is crowded and rough. Energies are electronic, with no zero-point energy unless they say so. The slab is Ti60N60, with its lowest 60 atoms held, in a cell of 1.34 nm² by 25 Å, with a dipole correction. Its k-mesh is 2×2 shifted for structures and 2×2 shifted for energies, which are extrapolated from a Gaussian smearing of 0.2 eV. Each energy had a search for lower electronic states. rev-vdW-DF2's also tested for a magnet, and the other methods have spin only where it found one. Wavenumbers are with the slab held still, so by the reduced mass the stretch of a bond to one of its atoms is too low, by up to about half where that atom is much the lighter. Reactants and products are each at their lowest found, and apart, from runs that aren't among those timed here. Atoms count as bonded within 1.22 times the sum of their covalent radii plus 0.1 Å, and hollows of different stacking aren't told apart.", "search": "The learned potential PET-MAD began 18 scans and 40 guesses with the bonds half made, and refined the lowest, which it also tried at 24 other places. Another learned potential climbed from 32 copies of the lowest tops. DFT tried 1 of the lowest paths, and a lower one may exist. Moves between sites and conformers are taken to be faster than the step. One calculator jumped between all these structures, which is the likely cause of any warning on its trajectory's energy.", "known_errors": ["Against 15 barriers of small molecules on Ru, Rh, Ir and NiAl, derived from measurements (three are those of functionals that match molecular beams, one of them RPBE), the mean absolute error was 0.41 eV (46% of the mean size) in rev-vdW-DF2, 0.50 (55%) in r²SCAN+rVV10, 0.35 (39%) in optB88-vdW and 0.16 (18%) in RPBE. On average rev-vdW-DF2 put the 7 from the gas 0.56 eV (77%) too low, the 5 splittings on the surface 0.29 eV (31%) too low and the 3 recombinations 0.28 eV (22%) too high. In rev-vdW-DF2, 29 differences between them of over 0.2 eV (0.87 on average) were 58% off, and 86% had the right sign. So rev-vdW-DF2 missed our pass mark (0.2 eV and 25%, with differences under 50% off and 85% right in sign). RPBE met it. Trends between faces are barely tested. No measured case had a halogen, a precursor or a large ligand, or was on Mo or a silicide.", "In all 26 whole reactions that were checked against tabulated enthalpies (of metal halides, carbonyls and RuO₄), all four methods put the way from the gaseous precursor to the film too far uphill, by a mean 1.6 to 1.9 eV a molecule (47% to 57% of the mean size). Their spread doesn't show this error, and how it's shared among the steps is unknown.", "A random 162 steps were searched again on PET-MAD alone, about three times as hard and from another seed. In rev-vdW-DF2 its top was over 0.1 eV lower (about 14% of a typical barrier) in 24, and that much higher in 11. Only 10 of the lower ones were converged saddles that lead to the products, and those were at most 0.5 eV lower.", "As a test of the program alone, VASP made r²SCAN+rVV10 single points on the same structures for 1099 steps of smaller fragments without spin. Its barriers differed from our DFT code's by a mean 0.004 eV (0.6% of their mean size), and by at most 0.03."], "outcome": "The top is a saddle that was converged on DFT's forces, with a negative curvature along its mode. DFT relaxations from its two sides gave the structures before and after it. Those could stop at 0.05 eV/Å, so either may be a shelf and no true minimum.", "top_above_the_reactants_eV": {"rev-vdW-DF2": 1.28, "r²SCAN+rVV10": 1.56, "optB88-vdW": 1.38, "RPBE": 1.5, "range": "0.28 eV, 20% of their mean size (0.28 eV without RPBE)"}, "reaction_energy_eV": {"rev-vdW-DF2": 0.71, "r²SCAN+rVV10": 0.78, "optB88-vdW": 0.64, "RPBE": 0.77, "range": "0.14 eV, 19% of their mean size (0.14 eV without RPBE)", "signs": "agree"}, "rates": {"about": "By transition-state theory, at kT/h over the highest in free energy of the top and the two sides, with no tunnelling, diffusion or count of equivalent paths. Where two fragments meet, a constant is per site, and is to be multiplied by both coverages. The adsorbate's atoms vibrate harmonically on a rigid slab, with imaginary modes and those under 50 cm⁻¹ raised to that, which understates the entropy of what is loosely bound.", "°C": [200, 300, 400], "forward": {"rev-vdW-DF2_zero_point_change_to_the_top_eV": -0.15, "rev-vdW-DF2_prefactor_over_the_top_at_300_°C_per_s": "3.5e+12", "log10_rate_constant_per_s": {"rev-vdW-DF2": [0.5, 2.6, 4.1], "r²SCAN+rVV10": [-2.5, 0.1, 2.0], "optB88-vdW": [-0.6, 1.7, 3.3], "RPBE": [-1.9, 0.7, 2.5], "range": [3.0, 2.5, 2.1], "range_without_RPBE": [3.0, 2.5, 2.1]}}, "backward": {"rev-vdW-DF2_zero_point_change_to_the_top_eV": 0.02, "rev-vdW-DF2_prefactor_over_the_top_at_300_°C_per_s": "3.8e+12", "log10_rate_constant_per_s": {"rev-vdW-DF2": [6.3, 7.4, 8.1], "r²SCAN+rVV10": [4.0, 5.5, 6.5], "optB88-vdW": [4.5, 5.9, 6.9], "RPBE": [4.6, 6.0, 7.0], "range": [2.3, 1.9, 1.6], "range_without_RPBE": [2.3, 1.9, 1.6]}}}, "in_rev-vdW-DF2": {"apart": {"Ti(NH2)CpCl3*": "Cl to 1 Ti (×3); N to 1 Ti", "TiCp(NH)Cl3*": "Ti to 1 Ti; Cl to 1 Ti (×3); N to 1 Ti", "H*": "H to 1 Ti"}, "along_the_path": {"before": {"eV_against_the_top_on_the_structures_mesh": -1.29, "parting_N15–H17_Å": 1.03, "bonded": "Cl to 1 Ti (×3); N to 1 Ti"}, "top": {"eV_against_the_top_on_the_structures_mesh": 0.0, "parting_N15–H17_Å": 1.4, "bonded": "Cl to 1 Ti (×3); N to 1 Ti; H to 1 N and 1 Ti"}, "after": {"eV_against_the_top_on_the_structures_mesh": -0.35, "parting_N15–H17_Å": 2.2, "bonded": "Ti to 1 Ti; Cl to 1 Ti (×3); N to 1 Ti; H to 1 N"}}, "at_the_top": {"bonds_to_the_slab_Å": {"Cl12–Ti(s)": [2.51], "Cl13–Ti(s)": [2.52], "Cl14–Ti(s)": [2.52], "N15–Ti(s)": [2.15], "H17–N(s)": [1.28], "H17–Ti(s)": [2.05]}, "own_bonds_Å": {"Ti1–C2": 2.38, "Ti1–C4": 2.37, "C2–C4": 1.41, "Ti1–C6": 2.38, "C4–C6": 1.42, "Ti1–C8": 2.4, "C6–C8": 1.41, "Ti1–C10": 2.4, "C2–C10": 1.42, "C8–C10": 1.42, "Ti1–Cl12": 2.49, "Ti1–Cl13": 2.57, "Ti1–Cl14": 2.46, "Ti1–N15": 1.92}, "bader_charge_e": -0.96, "bader_charges_e": {"Ti1": 1.85, "C2": -0.12, "C4": -0.12, "C6": -0.13, "C8": -0.11, "C10": -0.12, "Cl12": -0.66, "Cl13": -0.68, "Cl14": -0.66, "N15": -1.27}, "work_function_eV": {"clean": 3.18, "with_it": 3.47}, "d_band_centre_of_the_bonded_atoms_when_clean_eV": 0.79, "largest_move_of_a_slab_atom_Å": 0.16, "wavenumbers_cm-1": "1459i 42 63 64 84 105 118 134 162 174 179 203 217 226 244 254 285 307 319 365 451 562 590 598 623 787 805 820 828 832 836 899 912 1010 1022 1061 1063 1137 1212 1255 1358 1369 1374 1431 1442 3141 3148 3159 3163 3171 3398", "structure_Å": "Ti1 0.00 0.00 2.99; C2 0.82 0.43 5.19; H3 1.71 1.05 5.27; C4 -0.51 0.90 5.13; H5 -0.83 1.94 5.15; C6 -1.36 -0.22 4.93; H7 -2.44 -0.19 4.80; C8 -0.55 -1.38 4.88; H9 -0.89 -2.40 4.73; C10 0.80 -0.98 5.03; H11 1.67 -1.63 5.00; Cl12 -1.97 1.42 2.44; Cl13 1.14 2.25 2.50; Cl14 2.27 -0.74 2.43; N15 -0.63 -1.54 2.04; H16 -1.19 -2.29 2.47; H17 0.29 -2.15 1.20; Ti(s) -1.76 1.56 -0.05; Ti(s) 1.16 2.26 -0.02; Ti(s) 1.96 -0.62 -0.07; Ti(s) -1.11 -1.31 -0.04; N(s) 0.82 -2.50 0.08"}}, "notes": ["Whatever has over nine atoms other than H is in a wider cell than the rest. Each energy is taken against its own cell's clean slab."], "run_times": ["a search for a fragment's poses with the learned potential PET-MAD (137 atoms): 765 s on 16 vCPUs (Intel Xeon).", "a search for a step's saddles with the learned potential PET-MAD (137 atoms): 978 s on 16 vCPUs (AMD EPYC).", "rev-vdW-DF2 search for a saddle and its ends in our DFT code, with the learned potential PET-MAD choosing the steps (137 atoms): 1,695 s on 16 vCPUs (Intel Xeon).", "rev-vdW-DF2 relaxation of a slab in our DFT code (120 atoms): 53 s on 16 vCPUs (AMD EPYC).", "rev-vdW-DF2 single point on a slab in our DFT code, with a search for lower electronic states, 3 runs (120 to 137 atoms): 85 to 949 s each on 16 vCPUs (AMD EPYC, Intel Xeon).", "r²SCAN+rVV10 single point on a slab in our DFT code, with a search for lower electronic states, 2 runs (120 to 137 atoms): 208 to 297 s each on 16 vCPUs (AMD EPYC, Intel Xeon).", "optB88-vdW single point on a slab in our DFT code, with a search for lower electronic states, 2 runs (120 to 137 atoms): 63 to 640 s each on 16 vCPUs (AMD EPYC, Intel Xeon).", "RPBE single point on a slab in our DFT code, with a search for lower electronic states, 2 runs (120 to 137 atoms): 45 to 54 s each on 16 vCPUs (Intel Xeon).", "searches for saddles and their ends with a learned potential, and not DFT (137 atoms): 28 s on one shared H100.", "rev-vdW-DF2 force constants of an adsorbate by finite differences in our DFT code, 3 runs (137 atoms): 1,695 to 5,487 s each on 16 vCPUs (AMD EPYC, Intel Xeon)."]}